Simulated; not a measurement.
{"formula": "Hf3NbV8", "space_group": "R3m", "property": "electric field gradients and quadrupole couplings", "method": {"name": "r²SCAN", "program": "dft", "known_error": "In our tests on 74 crystals, none a known magnet or with a U, 83 quadrupole couplings lay typically 10% from the measured ones, but small ones can be far off, and in four salts with nearly degenerate d orbitals Fe's Mössbauer splittings were mostly 1.6 to 3 times too large."}, "notes": ["The gradients are for atoms at rest. Vzz is the tensor's principal value of largest size. A coupling is the size of eQVzz/h, for the isotope's tabulated quadrupole moment Q (Stone, IAEA, INDC(NDS)-0833, 2021). A site's number counts its element's sites in the structure's order.", "Spin–orbit coupling is left out, which can move the gradients at and beside Hf. In our tests it moved some heavy elements' by next to nothing, and Bi's in Bi₂Se₃ by over half.", "The gradients are those of the magnetic state, whose order, uneven filling of the orbitals or slight distortion can give a site a gradient or an asymmetry that the structure's symmetry forbids. Where it makes a site's atoms differ, the largest is given. An NQR line leaves out the hyperfine field of that order, which would split it.", "The remaining notes are on the crystal's structure and ground state.", "r²SCAN can give a metal moments that are too large, or that the real one lacks, and can choose the wrong order."], "caution": "The crystal's structure or ground state is in some doubt; see the notes after the results.", "structure": {"cell": {"a": 5.151, "c": 25.378}, "sites": [["Hf", "3a", 0, 0, 0], ["Hf", "3a", 0, 0, 0.125], ["Hf", "3a", 0, 0, 0.5028], ["Nb", "3a", 0, 0, 0.6259], ["V", "3a", 0, 0, 0.3136], ["V", "3a", 0, 0, 0.8136], ["V", "9b", 0.1652, 0.8348, 0.8986], ["V", "9b", 0.1682, 0.8318, 0.3947]], "relaxed_in": "r²SCAN", "starting_structure": "a calculated one from the Alexandria database"}, "values": {"sites": {"Hf1": {"Vzz_1e21_V_per_m2": 0.48, "asymmetry": 0.0, "isotope": "177Hf", "quadrupole_coupling_size_MHz": 39.4, "highest_NQR_line_MHz": 8.44}, "Hf2": {"Vzz_1e21_V_per_m2": -2.8, "asymmetry": 0.0, "isotope": "177Hf", "quadrupole_coupling_size_MHz": 229, "highest_NQR_line_MHz": 49.0}, "Hf3": {"Vzz_1e21_V_per_m2": -4.62, "asymmetry": 0.0, "isotope": "177Hf", "quadrupole_coupling_size_MHz": 377, "highest_NQR_line_MHz": 80.7}, "Nb": {"Vzz_1e21_V_per_m2": -0.85, "asymmetry": 0.0, "Vzz_axis": "along c (towards a neighbouring Hf)", "isotope": "93Nb", "quadrupole_coupling_size_MHz": 6.54, "highest_NQR_line_MHz": 1.09}, "V1": {"Vzz_1e21_V_per_m2": 1.6, "asymmetry": 0.0, "isotope": "51V", "quadrupole_coupling_size_MHz": 2.01, "highest_NQR_line_MHz": 0.432}, "V2": {"Vzz_1e21_V_per_m2": 0.58, "asymmetry": 0.0, "isotope": "51V", "quadrupole_coupling_size_MHz": 0.731, "highest_NQR_line_MHz": 0.157}, "V3": {"Vzz_1e21_V_per_m2": 1.52, "asymmetry": 0.55, "isotope": "51V", "quadrupole_coupling_size_MHz": 1.91, "highest_NQR_line_MHz": 0.397}, "V4": {"Vzz_1e21_V_per_m2": 1.55, "asymmetry": 0.78, "isotope": "51V", "quadrupole_coupling_size_MHz": 1.95, "highest_NQR_line_MHz": 0.391}}}, "ground_state": {"method": "r²SCAN", "program": "dft", "energy_above_hull_meV_per_atom": 37, "magnetic_order": "ferrimagnetic", "kind_of_order_is_decided_in_this_method": false}, "notes_on_the_results": {"notes": ["By Löwdin's projections, Nb's d orbitals hold 4.41 electrons, and dxy + dx²−y² − (dxz + dyz)/2 − dz² is −0.01, with z along the axis of Vzz. These counts move charge from anions to cations, so they compare only between sites with like neighbours, and to about 0.03 electron. A positive imbalance makes Vzz more positive, but uneven p orbitals, which aren't counted, often outweigh it.", "At Hf1, Hf2, Hf3, V1, V2, V3 and V4, a coarser mesh of k-points may change the gradient by up to a quarter, or by 0.04 × 10²¹ V/m² where it is small.", "The remaining notes are on the crystal's structure and ground state.", "Another structure of this formula, one from Alexandria in space group P3m1, lies 14 meV per atom below the crystal.", "The magnetic order is undecided, since the lowest states are too close to rank with confidence."]}, "run_times": {"this_property": ["r²SCAN single point with electric field gradients, 2 runs (12 atoms, spin-polarised): 72 s (500 k-points) and 2.2 min (1,323 k-points) on 16 vCPUs (AMD EPYC).", "r²SCAN single point (12 atoms, 512 k-points, spin-polarised): 79 s on 16 vCPUs (AMD EPYC).", "Together these used 75 vCPU-minutes."]}}